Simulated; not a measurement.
{"formula": "CoBO3", "space_group": "R-3c", "property": "point defect", "of": {"defect": "F on O's site"}, "method": {"name": "HSE06 supercell at one k-point, with the atoms held where r²SCAN left them after a search in PBEsol, and corrected for its size", "program": "VASP 6.6.1, with our DFT code for the band gap and the permittivities, and pydefect 0.10.1 for the correction"}, "notes": ["Charges from +1 to −1 were calculated, in a supercell of 110 atoms whose images lie 9.5 Å apart. There, at one mean-value k-point, away from Γ, VASP relaxed ten defect structures with PBEsol, and then, with r²SCAN, the best at each charge that the defect held. A relaxation stops, often at its first step in the second functional, once it is predicted to gain under 4 meV more in the first or 8 meV in the second, and that gain is counted. One that runs out of steps may have up to 50 meV left. The size correction (after Kumagai and Oba) uses a static permittivity of 8.8.", "Each charge's spin was chosen at a k-point that splits degenerate levels, and in PBEsol unless another came close there, so a higher one may be the true one. Only the nearest neighbours are listed, so longer bonds may be left out. The host's Co may turn high-spin beside a defect, which wasn't sought, so lower states may have been missed.", "HSE06 may make the gap of a non-magnetic compound of Co far too wide, as it does pyrite's by over 1 eV, so levels may lie nearer one edge or both than is given.", "The remaining notes are on the crystal's structure and ground state.", "The gap in r²SCAN is typically 20 to 30% too narrow, by our tests."], "caution": "Some of these results are doubtful; see the notes after them.", "values": {"host_band_gap_eV": 3.27, "stable_charges": [1, 0], "transition_levels": [{"charges": "+1/0", "above_valence_band_eV": 1.05, "below_conduction_band_eV": 2.22}]}, "structure": {"cell": {"a": 4.448, "c": 13.652}, "sites": [["Co", "6b", 0, 0, 0], ["B", "6a", 0, 0, 0.25], ["O", "18e", 0.3086, 0, 0.25]], "relaxed_in": "r²SCAN", "starting_structure": "a calculated one from the Open Quantum Materials Database"}, "ground_state": {"method": "r²SCAN", "program": "our DFT code", "energy_above_hull_meV_per_atom": 42, "magnetic_order": "none"}, "notes_on_the_results": {"notes": ["VASP then ran HSE06 on two of the defect's structures and on the perfect cell, with the atoms held. Those are the states that were stable in r²SCAN or might become so, and the hybrid hasn't tested any other charge. The valence-band top is the perfect cell's highest level, moved by r²SCAN's step from its k-point to the true top, and the gap of 3.3 eV is HSE06's by our DFT code.", "As the Fermi level rises through the gap, the defect's charge goes from +1 to 0. (+1/0) lies 1.05 eV above the valence-band top and 2.22 eV below the conduction-band bottom. No negative state was found to be stable in the gap.", "Counting from the valence-band top, the study from r²SCAN's energies, in the same gap, has (+1/0) at 1.64 eV.", "At a charge of +1, it has 1 B at 1.45 Å and 2 Co at 2.04 Å, where O had 1 B at 1.37 Å and 2 Co at 1.92 Å. At a charge of 0, with three unpaired electrons and 89% of the atoms' spin on one Co, it has 1 B at 1.43 Å and 2 Co at 1.97 to 2.16 Å, where O had 1 B at 1.37 Å and 2 Co at 1.92 Å.", "At a charge of −1 the extra electrons spread widely from each of the search's usual starting structures that settled in PBEsol, whose conduction band lies too low. So three distorted starting structures were relaxed again at a k-point where that band lies 0.09 eV higher. None gave a settled structure with those electrons localised in the gap. A DX centre isn't ruled out."], "on_the_method": {"known_error": "Twenty donors' levels were 0.13 eV from measured ones on average, but the eight deeper than 0.1 eV were 0.3 off and the worst 1.2."}}, "run_times": {"this_property": ["Our DFT code, r²SCAN single point (10 atoms, 100 k-points): 5 s on 4 vCPUs (Intel Xeon).", "Our DFT code, HSE06 single point with band energies (10 atoms, 200 k-points, bands at 2 k-points): 50 s on 16 vCPUs (Intel Xeon).", "Our DFT code, r²SCAN single point with band energies (10 atoms, 245 k-points, bands at 4 k-points): 5 s on 4 vCPUs (Intel Xeon).", "Our DFT code, r²SCAN DFPT Γ-point phonons, permittivity and Born charges with their ground state (10 atoms, 320 k-points, further k-points of its own for the field's response): 26 s on 16 vCPUs (Intel Xeon).", "pydefect, finite-size charge corrections, 10 runs: 2 to 3 s each on 4 vCPUs, summing to 23 s.", "Its runs, timed or not, include those on the perfect crystal, and the semilocal search for the defect's structures."]}}